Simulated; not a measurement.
{"formula": "Fe2CrO5", "space_group": "C2/c", "property": "magnetic ground state among collinear orders", "method": {"name": "r²SCAN+U (U = 2.5 eV on Fe and 1 eV on Cr)", "program": "dft", "known_error": "On oxides and halides with a U in our tests, it told rightly whether a magnet has a net moment or is an antiferromagnet in 158 of 184, missed measured ordered moments by 0.3 μB on average, and gave an order to 10 of 11 that really have none. Its competing phases and elements may have used any of our builds. Put on one zero, their energies agreed within 0.13 meV per atom in nine of ten, but about one magnetic run in fifty ended in another state."}, "notes": ["The moments are spins alone, and a site's is that within a sphere whose radius is about 0.4 of its atom's shortest bond.", "A label such as O1 counts that element's sites, in the structure's order.", "In our tests on oxides, the gap in r²SCAN with a U missed measured ones by 0.5 eV on average, and was about as often too wide as too narrow."], "caution": "Some of these results are doubtful; see the notes after them.", "values": {"magnetic_order": "antiferromagnetic", "kind_of_order_is_decided_in_this_method": true, "net_moment_μB_per_formula_unit": 0.0, "site_moments_μB": {"Fe": [3.87, -3.87, 3.84, -3.84], "Cr": [1.71, -1.71], "O1": [0.09, -0.09], "O2": [0.06, -0.06, 0.03, -0.03], "O3": [0.07, -0.07, 0.03, -0.03]}, "list_of_orders": [{"order": "the ground state's order (spins opposed in none of the Fe–Fe pairs at 2.82 Å, half of the Cr–Fe pairs at 2.99 Å, all of the Fe–Fe pairs at 3.31 Å, all at 3.38 Å, half of the Cr–Fe pairs at 3.48 Å and half at 3.67 Å)", "energy_meV_per_magnetic_atom": -111}, {"order": "spins opposed in all of the Fe–Fe pairs at 2.82 Å, half of the Cr–Fe pairs at 2.99 Å, none of the Fe–Fe pairs at 3.31 Å, all at 3.38 Å, half of the Cr–Fe pairs at 3.48 Å and half at 3.67 Å", "energy_meV_per_magnetic_atom": -105}, {"order": "spins opposed in all of the Fe–Fe pairs at 2.82 Å, none of the Cr–Fe pairs at 2.99 Å, none of the Fe–Fe pairs at 3.31 Å, all at 3.38 Å, all of the Cr–Fe pairs at 3.48 Å and all at 3.67 Å", "energy_meV_per_magnetic_atom": -101}, {"order": "Cr opposed to Fe (spins opposed in none of the Fe–Fe pairs at 2.82 Å, all of the Cr–Fe pairs at 2.99 Å, none of the Fe–Fe pairs at 3.31 Å, none at 3.38 Å, all of the Cr–Fe pairs at 3.48 Å and all at 3.67 Å)", "energy_meV_per_magnetic_atom": -35}, {"order": "parallel spins", "energy_meV_per_magnetic_atom": 0}]}, "structure": {"cell": {"a": 10.063, "b": 5.015, "c": 6.918, "beta": 111.61}, "sites": [["Fe", "8f", 0.1343, 0.4916, 0.2289], ["Cr", "4a", 0, 0, 0], ["O", "4e", 0, 0.8217, 0.25], ["O", "8f", 0.0833, 0.3359, 0.4531], ["O", "8f", 0.18, 0.1445, 0.145]], "relaxed_in": "r²SCAN+U (U = 2.5 eV on Fe and 1 eV on Cr)", "starting_structure": "a calculated one from the Alexandria database"}, "ground_state": {"method": "r²SCAN+U", "program": "dft", "energy_above_hull_meV_per_atom": 60}, "notes_on_the_results": {"notes": ["By their coarse meshes of k-points, the list's energies can be several meV off.", "Learned potentials relaxed some other structures of this formula and put them higher, and DFT didn't calculate them, so one may still be lower.", "Spins are parallel out to 2.82 Å, and opposed in half of the Cr–Fe pairs at 2.97 Å and in half at 3.04 Å.", "This is the lowest state found from 27 collinear starts. The list's distances and energies, per Fe or Cr atom, are from rougher runs with fewer k-points, on the structure relaxed from parallel spins. With the two compared states relaxed and with the full k-points, this state lies 118 meV per Fe or Cr atom below parallel spins. The list leaves out further states, from −98 up.", "In its magnetic order, a distortion shifts atoms by up to 0.03 Å, which is averaged out in the structure that is given. Before that averaging, Cr has 6 O at 1.86 to 1.98 Å.", "The electrons with a U may settle in several states, and this is the lowest that a search found in this cell."]}}